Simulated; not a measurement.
{"material": "amorphous Zn₀.₆Sc₀.₄O₁.₀₃N₀.₁₁ on GaN", "family": "amorphous insulators on GaN and silicon carbide", "design": {"channel": "GaN", "host": "Zn", "guest": "Sc", "share": 0.4, "nitrogen": 0.1}, "what": "band alignment of amorphous Zn₀.₆Sc₀.₄O₁.₀₃N₀.₁₁ on GaN(0001)", "method": "The line-up is the mean of 10 stacks in r²SCAN, and the insulator's edges are the median of 6 vibrating cells in dielectric-dependent PBE0. All were quenched with the learned potential PET-MAD. The channel's edges are HSE06's, with spin–orbit coupling. The code is our DFT code, but for the channel's lattice and spin–orbit shift and the permittivity, which are VASP's. The interfaces are abrupt, with no interlayer. A stack has a gap if r²SCAN gives it over 0.3 eV at its one k-point. The others are averaged in, and the barriers are unsound if they are the majority. The optical permittivity is from r²SCAN in VASP.", "check_against_measurements": {"summary": "Barriers for holes were compared with 18 photoemission values from three groups, mostly of simple oxides on GaN. A change of insulator within one group's values was 0.63 eV off, against 1.03 eV for predicting no change, but among the metal oxides alone it was hardly better than predicting no change. Barriers for electrons failed the same check (1.6 eV off, no better than no change), and oxynitrides, the interface's own dipole and the other properties are unchecked.", "properties": {"barrier for holes": {"bar": "missed, with an error in a change of 0.63 eV, where 0.5 was allowed and predicting no change gives 1.03", "least_change_taken_as_resolved": "0.65 eV"}}, "failed": {"barrier for electrons": "an error in a change of 1.63 eV, against a bar of 0.50 and 1.60 for predicting no change"}}, "known_limit": "Against 12 measured cases on GaN and SiC, ten of this method's conduction edges were within about 0.8 eV, as often high as low. MgO's was about 3 eV too low, and that of an oxide of Al and Ti 1.5 eV too high. So a change in the barrier for electrons between insulators was no better than predicting none.", "caveats": ["By our own rule, a cell is partly crystallised if its cations' strongest Bragg peak is over half a perfect crystal's. Glassy ones have 0.15 to 0.4 of it, and some lie between.", "The hybrid's gaps of these glasses can miss those of real films by about 2 eV either way. Silica's is 9.9 eV against a measured 8.9 (Afanas'ev and Stesmans, 2000), and MgO's barriers on GaN are 2.3 eV for holes and 0.1 for electrons, against a measured 1.2 and 2.8 (Supardan and colleagues, 2019)."], "against_photoemission": "This very pair wasn't compared. In the check's ZnO on GaN, the barrier for holes is 0.71 eV below one group's measured value. Nitrogen moves the valence edge, and this design may miss by another amount.", "percent_of_stacks_with_a_gap": 100.0, "channel_gap_ev": 3.154, "values": {"electron_barrier_ev": 0.391, "hole_barrier_ev": 0.135, "insulator_gap_ev": 3.68, "density_g_cm3": 4.645, "optical_permittivity": 4.348}, "standard_errors_of_sampling": {"electron_barrier_ev": 0.108, "hole_barrier_ev": 0.113, "insulator_gap_ev": 0.044, "density_g_cm3": 0.027, "optical_permittivity": 0.033}, "partly_crystallised_but_counted_with_the_rest": {"stacks": "0 of 10", "cells_of_the_glass": "0 of 6"}, "definitions": "The barrier for holes is the channel's valence edge less the insulator's, and that for electrons is the insulator's conduction edge less the channel's. By our own rule, the glass's valence edge passes over one filled level for every 20 anions, which in oxides usually puts it 0.2 to 0.7 eV under the highest, and with nitrogen can put it further. Its conduction edge passes over up to as many empty levels that are spread over fewer than ten atoms.", "run_times": ["r²SCAN and HSE06 on the channel's crystal in our DFT code (4 atoms): 11 s on 16 vCPUs (Intel Xeon).", "melt, quench and vibrations of the glass with PET-MAD, 6 runs (124 atoms): 908 to 1,030 s each on 4 vCPUs (Intel Xeon).", "r²SCAN relaxation of the glass in our DFT code, 6 runs (124 atoms): 237 to 978 s each on 16 vCPUs (Intel Xeon).", "levels of the glass in our DFT code, once with HSE06 and twice with dielectric-dependent PBE0, 6 runs (124 atoms): 455 to 862 s each on 16 vCPUs (AMD EPYC, Intel Xeon).", "melt and quench of the insulator on the channel with PET-MAD, 10 runs (305 atoms): 1,320 to 2,034 s each on 16 vCPUs (AMD EPYC).", "r²SCAN relaxation of the stack in our DFT code, 10 runs (395 atoms): 341 to 749 s each on 16 vCPUs (AMD EPYC, Intel Xeon)."]}